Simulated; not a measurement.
{"formula": "Mn2CrO6", "space_group": "P-31m", "property": "plasma frequency and Fermi velocity", "method": {"name": "r²SCAN+U (U = 1.7 eV on Mn and 1 eV on Cr)", "program": "The DFT code and BoltzTraP2 26.3.1", "known_error": "In our tests on 28 metals, its plasma frequencies missed the measured ones by 13% in the median and were mostly too high, most of all in the magnets Fe and FeSn, at 1.7 and 2.6 times the measured."}, "notes": ["BoltzTraP2 interpolated the bands from 328 irreducible k-points. The sums over the Fermi surface are at 300 K, without spin–orbit coupling. The plasma frequency is Drude's, unscreened. All electrons are taken to have one mean free path λ, which isn't calculated. Correlations that make electrons heavier are left out.", "These figures depend on the U, and this method can leave a real Mott insulator metallic.", "These are the figures of the magnetic order that is given, and can change much with that order.", "The remaining notes are on the crystal's structure and ground state.", "r²SCAN+U can choose the wrong magnetic order, or give one to a crystal that really has none."], "caution": "The crystal's structure or ground state is in some doubt; see the notes after the results.", "structure": {"cell": {"a": 4.772, "c": 4.212}, "sites": [["Mn", "2c", "1/3", "2/3", 0], ["Cr", "1b", 0, 0, 0.5], ["O", "6k", 0.3379, 0, 0.2424]], "relaxed_in": "r²SCAN+U (U = 1.7 eV on Mn and 1 eV on Cr)", "starting_structure": "a calculated one from the Open Quantum Materials Database"}, "values": {"plasma_frequency_eV": 1.58, "rms_fermi_velocity_1e5_m_per_s": 1.87, "resistivity_times_mean_free_path_1e-16_ohm_m2": 38.4, "lowest_plasma_frequency_eV": 1.42, "highest_plasma_frequency_eV": 1.86, "resistivity_times_mean_free_path_along_best_axis_1e-16_ohm_m2": 29.4, "resistivity_times_mean_free_path_along_worst_axis_1e-16_ohm_m2": 45.3, "spin_polarisation_of_current_percent": 100}, "ground_state": {"method": "r²SCAN+U", "program": "dft", "energy_above_hull_meV_per_atom": 63, "magnetic_order": "ferrimagnetic", "kind_of_order_is_decided_in_this_method": false}, "notes_on_the_results": {"notes": ["The plasma frequency is 1.42 eV in the ab plane and 1.86 along c, with a root mean square of 1.58.", "The resistivity times λ is 45.3 × 10⁻¹⁶ Ω m² in the ab plane and 29.4 along c, with a harmonic mean of 38.4.", "The mean plasma frequency is 1.58 eV for the majority spin and 0.00 eV for the minority spin, which add in squares. In these sums the two spins have 0.25 and 0.00 states per eV and atom. With one relaxation time, the current's spin polarisation is 100%, in favour of the majority spin.", "The remaining notes are on the crystal's structure and ground state.", "The magnetic order is undecided, since the lowest states are too close to rank with confidence.", "The Cr ions lie on a symmetry axis and, by a rough count from the net moment, may have their d level partly filled, and no run started from a Jahn–Teller distortion that alternates from ion to ion. So r²SCAN+U could have missed a gap that needs such a distortion, or an order of the orbitals or charges.", "The crystal comes out as a metal with its U, which suits insulators: a U favours moments, and an order of charges or orbitals that would open a gap can be missed."]}, "run_times": {"this_property": ["r²SCAN+U single point with band energies, 3 runs (9 atoms, 1,200 k-points, spin-polarised): from 11 s (bands at 124 k-points) to 25 s (bands at 320 k-points) on 16 vCPUs (AMD EPYC), summing to 59 s.", "BoltzTraP2, band interpolation and Boltzmann transport, 2 runs (9 atoms, 3 bands): 4 s (124 irreducible k-points) and 4 s (328 irreducible k-points) on 4 vCPUs (AMD EPYC).", "Together these used 16 vCPU-minutes."]}}